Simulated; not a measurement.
{"formula": "Na2WCl6", "space_group": "P2_1/c", "property": "magnetic ground state among collinear orders", "method": {"name": "r²SCAN+U+rVV10 (U = 3 eV on W)", "program": "dft", "known_error": "On oxides and halides with a U in our tests, it told rightly whether a magnet has a net moment or is an antiferromagnet in 158 of 184, missed measured ordered moments by 0.3 μB on average, and gave an order to 10 of 11 that really have none. Its competing phases and elements may have used any of our builds. Put on one zero, their energies agreed within 0.13 meV per atom in nine of ten, but about one magnetic run in fifty ended in another state."}, "notes": ["The moments are spins alone, and a site's is that within a sphere whose radius is about 0.4 of its atom's shortest bond. That holds only a third to three quarters of a 4d or 5d ion's spin.", "The values with spin–orbit coupling rest on a further run, with no atom moved and the spins started along c. All the others leave it out.", "The magnetic orders were compared without spin–orbit coupling, which is strong on W, and can change which is lowest."], "caution": "Some of these results are doubtful; see the notes after them.", "structure": {"cell": {"a": 6.541, "b": 6.872, "c": 10.983, "beta": 121.02}, "sites": [["Na", "4e", 0.3221, 0.1047, 0.7768], ["W", "2a", 0, 0, 0], ["Cl", "4e", 0.0938, 0.0341, 0.239], ["Cl", "4e", 0.2239, 0.7059, 0.0614], ["Cl", "4e", 0.3585, 0.1859, 0.0598]], "relaxed_in": "r²SCAN+U+rVV10 (U = 3 eV on W)", "starting_structure": "a calculated one from the Alexandria database"}, "values": {"magnetic_order": "antiferromagnetic", "kind_of_order_is_decided_in_this_method": true, "net_moment_μB_per_formula_unit": 0.0, "site_moments_μB": {"W": [1.26, -1.26]}, "with_spin_orbit": {"sizes_of_spin_moments_μB": {"W": 1.24}}, "without_it_on_the_same_k_points": {"sizes_of_spin_moments_μB": {"W": 1.26}}, "list_of_orders": [{"order": "the ground state's order (spins opposed in half of the W–W pairs at 6.48 Å, all at 6.54 Å, all at 6.87 Å and half at 6.91 Å)", "energy_meV_per_magnetic_atom": -1.1}, {"order": "spins opposed in none of the W–W pairs at 6.48 Å, all at 6.54 Å, none at 6.87 Å and all at 6.91 Å", "energy_meV_per_magnetic_atom": -0.8}, {"order": "spins opposed in half of the W–W pairs at 6.48 Å, all at 6.54 Å, none at 6.87 Å and half at 6.91 Å", "energy_meV_per_magnetic_atom": -0.7}, {"order": "spins opposed in all of the W–W pairs at 6.48 Å, all at 6.54 Å, none at 6.87 Å and none at 6.91 Å", "energy_meV_per_magnetic_atom": -0.6}, {"order": "parallel spins", "energy_meV_per_magnetic_atom": 0}]}, "ground_state": {"method": "r²SCAN+U+rVV10", "program": "dft", "energy_above_hull_meV_per_atom": 0}, "notes_on_the_results": {"notes": ["By their coarse meshes of k-points, the list's energies can be several meV off.", "Spins are opposed in half of the W–W pairs at 6.48 Å and in all at 6.54 Å. The spins form alternating (1 1 −1) layers, 4.7 Å apart. With its spins parallel, the net moment is 2.00 μB per formula unit, which counts the spin outside the spheres too.", "This is the lowest state found from nine collinear starts. The list's distances and energies, per W, are from rougher runs with fewer k-points, on the structure relaxed from parallel spins. With the full k-points, and relaxed only where that promised a gain, this state lies 1.1 meV per W below parallel spins. Relaxing this order promised next to no gain, so its structure is the one to which the parallel start relaxed. The list leaves out further states, from −0.3 up.", "The electrons with a U may settle in several states, and this is the lowest that a search found in this cell.", "The gap in r²SCAN+U+rVV10 may be too narrow, but a U on Mo or W can also open a gap in a crystal that is really a metal."]}}